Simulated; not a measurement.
{"formula": "Li2AgNpCl8", "space_group": "P-1", "property": "orbital make-up of the electronic states", "method": {"name": "r²SCAN+U (U = 1 eV on Np), with Löwdin's projections of the states", "program": "dft", "known_error": "We haven't tested it with a U on an f shell, and without a U another choice of orbitals often changes a share by 10 to 60% of itself, and typically moves a centre by 0.1 eV, or by 0.3 for an early metal's d and 0.7 for a metal's p."}, "notes": ["The DFT code projects the states on free atoms' orbitals, made orthogonal by Löwdin's method, and our own script averages over energy, so counts and shares are approximate.", "A shell's centre is the mean energy of the middle 80% of its filled states, over all its element's atoms, and its marks are the means around their 10% and 90% points. Its count includes its share of the bonds, so a formally empty shell has one too.", "Energies are from the valence-band top, and states are counted down to −12 eV, or −17 for Np 6d and Cl 3p. A shell may have gaps between its marks, so its centre is a mean and needn't be a level. Weight in a distant band can pull a mark far out, and the centre too.", "The U lowers the filled states of the shell that it acts on and raises the empty ones, so these figures depend on its size.", "In reality the 5f states of Np are much changed by spin–orbit coupling and by correlation, which are left out, so their figures are only a rough guide.", "The shares of the highest filled and the lowest empty state are means over any states that are degenerate with them. Those within 0.3 eV can differ, since a flatter band nearby can outweigh that state.", "The rest of the states lies in shells that aren't named, such as most elements' outer s, or in no orbital, as between the atoms. Most metals' empty p shells aren't projected on, so their neighbours' counts and shares take in part of that weight.", "The d shell of Np is wide enough to take in part of the neighbours' states, so its weight in the filled states can be too high.", "The remaining notes are on the crystal's structure and ground state.", "The ground state's moments on neptunium are the spins alone, without the orbital moments that spin–orbit coupling brings. The real moments on neptunium, and their order, may be quite different, or they may vanish.", "r²SCAN+U can choose the wrong magnetic order, or give one to a crystal that really has none."], "caution": "The crystal's structure or ground state is in some doubt; see the notes after the results.", "values": {"filled_shells": {"Ag 4d": {"electrons_per_atom": 9.5, "centre_eV": -3.15, "lower_mark_eV": -4.4, "upper_mark_eV": -1.2}, "Np 6d": {"electrons_per_atom": 2.1, "centre_eV": null, "lower_mark_eV": null, "upper_mark_eV": -2.0}, "Np 5f": {"electrons_per_atom": 3.8, "centre_eV": -1.26, "lower_mark_eV": -2.3, "upper_mark_eV": -0.5}, "Cl 3p": {"electrons_per_atom": 5.4, "centre_eV": -2.0, "lower_mark_eV": -3.5, "upper_mark_eV": -0.9}}, "shares_within_0.3_eV_of_the_valence_band_top_percent": {"Cl 3p": 68, "Ag 4d": 28, "Np 6d": 1, "Np 5f": 1, "the rest": 2}, "shares_within_0.3_eV_of_the_conduction_band_bottom_percent": {"Cl 3p": 58, "Ag 4d": 34, "Np 5f": 3, "Np 6d": 2, "the rest": 3}, "shares_of_the_highest_filled_state_percent": {"Cl 3p": 68, "Ag 4d": 27, "Np 5f": 2, "the rest": 2}, "shares_of_the_lowest_empty_state_percent": {"Cl 3p": 58, "Ag 4d": 36, "Np 6d": 3, "the rest": 3}, "other_spins_edge_below_the_valence_band_top_eV": 0.38, "other_spins_edge_above_the_conduction_band_bottom_eV": 2.01, "top_and_bottom_have_opposite_spins": true}, "structure": {"cell": {"a": 6.484, "b": 6.96, "c": 8.065, "alpha": 70.09, "beta": 85.29, "gamma": 69.66}, "sites": [["Li", "2i", 0.4155, 0.3673, 0.1819], ["Ag", "1a", 0, 0, 0], ["Np", "1b", 0, 0, 0.5], ["Cl", "2i", 0.0836, 0.2058, 0.6966], ["Cl", "2i", 0.0886, 0.273, 0.2111], ["Cl", "2i", 0.3776, 0.7435, 0.0484], ["Cl", "2i", 0.4079, 0.7545, 0.5383]], "relaxed_in": "r²SCAN+U (U = 1 eV on Np)", "starting_structure": "a calculated one from the Alexandria database"}, "ground_state": {"method": "r²SCAN+U", "program": "dft", "energy_above_hull_meV_per_atom": 21, "magnetic_order": "ferrimagnetic", "kind_of_order_is_decided_in_this_method": false}, "notes_on_the_results": {"notes": ["Part of Np 6d lies far down, among the s bands, which pull its lower mark down to −14.4 eV, and can pull its centre too, which comes out at −4.98 eV, so neither is given as a value.", "The remaining notes are on the crystal's structure and ground state.", "The magnetic order is undecided, since the lowest states are too close to rank with confidence.", "The electrons with a U may settle in several states, and this is the lowest that a search found in this cell.", "The crystal has moments on Ag, which has no U, and in our tests on such compounds the gap in r²SCAN+U was typically a third of HSE06's."]}, "run_times": {"this_property": ["r²SCAN+U single point with density of states (12 atoms, 100 k-points, 648-point k-mesh for the density of states, spin-polarised): 69 s on 16 vCPUs (AMD EPYC)."]}}